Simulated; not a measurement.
{"formula": "Ni4Ge3As9", "space_group": "Cm", "property": "orbital make-up of the electronic states", "method": {"name": "r²SCAN, with Löwdin's projections of the states", "program": "our DFT code", "known_error": "In our tests on 61 crystals, our DFT code and VASP agreed within 0.05 eV on a centre and 1 point on a share nine times in ten, but another choice of orbitals often changes a share by 10 to 60% of itself, and typically moves a centre by 0.1 eV, or by 0.3 for an early metal's d and 0.7 for a metal's p."}, "notes": ["Our DFT code projects the states on free atoms' orbitals, made orthogonal by Löwdin's method, and our own script averages over energy, so counts and shares are approximate.", "A shell's centre is the mean energy of the middle 80% of its filled states, over all its element's atoms, and its marks are the means around their 10% and 90% points. Its count includes its share of the bonds, so a formally empty shell has one too.", "Energies are from the Fermi level, and states are counted down to −12 eV, or −17 for Ge 4s, Ge 4p, As 4s and As 4p. A shell may have gaps between its marks, so its centre is a mean and needn't be a level. Weight in a distant band can pull a mark far out, and the centre too.", "Densities of states are of both spins, and are converged to about 5%, except beside narrow peaks and in dips. Those at the Fermi level are averaged over about 0.1 eV, so beside a steep edge they take in its tail.", "The rest of the states lies in shells that aren't named, such as most elements' outer s, or in no orbital, as between the atoms. Most metals' empty p shells aren't projected on, so their neighbours' counts and shares take in part of that weight."], "structure": {"cell": {"a": 11.671, "b": 8.349, "c": 8.241, "beta": 134.84}, "sites": [["Ni", "4b", 0, 0.2476, 0], ["Ni", "4b", 0.0026, 0.2505, 0.4992], ["Ge", "2a", 0.5935, 0, 0.694], ["Ge", "2a", 0.5956, 0, 0.9971], ["Ge", "2a", 0.9049, 0, 0.3052], ["As", "2a", 0.9033, 0, 0.0051], ["As", "4b", 0.1025, 0.3458, 0.3506], ["As", "4b", 0.2502, 0.1505, 0.8398], ["As", "4b", 0.2521, 0.1519, 0.1564], ["As", "4b", 0.4036, 0.3437, 0.6499]], "relaxed_in": "r²SCAN", "starting_structure": "a calculated one from the Materials Project"}, "values": {"filled_shells": {"Ni 3d": {"electrons_per_atom": 8.8, "centre_eV": -2.96, "lower_mark_eV": -4.5, "upper_mark_eV": -1.9}, "Ge 4s": {"electrons_per_atom": 1.5, "centre_eV": -8.29, "lower_mark_eV": -11.5, "upper_mark_eV": -3.5}, "Ge 4p": {"electrons_per_atom": 2.7, "centre_eV": -3.39, "lower_mark_eV": -9.5, "upper_mark_eV": -0.6}, "As 4s": {"electrons_per_atom": 1.7, "centre_eV": -11.36, "lower_mark_eV": -14.2, "upper_mark_eV": -5.8}, "As 4p": {"electrons_per_atom": 3.3, "centre_eV": -4.03, "lower_mark_eV": -8.6, "upper_mark_eV": -1.4}}, "states_at_the_fermi_level_per_eV_per_atom": 0.26, "mean_states_per_eV_per_atom_in_ranges_from_the_fermi_level": {"−1.5 to 0 eV": 0.3, "−0.3 to 0 eV": 0.27, "0 to 0.3 eV": 0.3, "0 to 1.5 eV": 0.39}, "shares_at_the_fermi_level_percent": {"As 4p": 37, "Ni 3d": 36, "As 4s": 11, "Ge 4p": 11, "Ge 4s": 1, "the rest": 3}, "states_at_the_fermi_level_per_eV_per_atom_of_its_element": {"Ni 3d": 0.37, "Ge 4s": 0.019, "Ge 4p": 0.15, "As 4s": 0.053, "As 4p": 0.17}}, "ground_state": {"method": "r²SCAN", "program": "our DFT code", "energy_above_hull_meV_per_atom": 53, "magnetic_order": "none"}, "notes_on_the_results": {"notes": ["Within 1.5 eV of the Fermi level the density of states, per eV and atom and averaged over about 0.1 eV, is highest (0.51) at the lower end of that range. Within 1.5 eV of the Fermi level it is lowest (0.16) at −1.05 eV."]}, "run_times": {"this_property": ["Our DFT code, r²SCAN single point with density of states (16 atoms, 6×6×6 k-mesh, 11×11×11 k-mesh for the density of states): 5.3 min on 16 vCPUs (Intel Xeon)."]}}